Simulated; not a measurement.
{"formula": "Ba3Sr3In2Ga", "space_group": "P-62m", "property": "magnetic ground state among collinear orders", "method": {"name": "r²SCAN", "program": "dft", "known_error": "On metals with no moment on V to Ni or in an f shell in our tests, it told rightly whether a magnet has a net moment or is an antiferromagnet in 4 of 7, gave moments to 7 of 18 that have no magnetic order, and made weak magnets' moments several times too large. Its competing phases and elements may have used any of our builds. Put on one zero, their energies agreed within 0.13 meV per atom in nine of ten, but about one magnetic run in fifty ended in another state."}, "notes": ["The moments are spins alone, and a site's is that within a sphere whose radius is about 0.4 of its atom's shortest bond."], "caution": "Some of these results are doubtful; see the notes after them.", "values": {"magnetic_order": "ferromagnetic", "kind_of_order_is_decided_in_this_method": true, "net_moment_μB_per_formula_unit": 1.97, "magnetisation_T": 0.061, "site_moments_μB": {"Ba": 0.08, "In": 0.26, "Ga": 0.31}, "spin_polarisation_at_fermi_level_percent": -53, "list_of_orders": [{"order": "parallel spins", "energy_meV_per_magnetic_atom": 0}, {"order": "spins opposed in all of the In–In pairs at 4.79 Å and all of the Ga–Ga pairs at 4.79 Å", "energy_meV_per_magnetic_atom": 3.1}, {"order": "parallel spins (0.1 μB on In)", "energy_meV_per_magnetic_atom": 7.7}]}, "structure": {"cell": {"a": 9.449, "c": 4.89}, "sites": [["Ba", "3f", 0.2484, 0, 0], ["Sr", "3g", 0.5887, 0, 0.5], ["In", "2c", "1/3", "2/3", 0], ["Ga", "1b", 0, 0, 0.5]], "relaxed_in": "r²SCAN", "starting_structure": "a calculated one from the Alexandria database"}, "ground_state": {"method": "r²SCAN", "program": "dft", "energy_above_hull_meV_per_atom": 82}, "notes_on_the_results": {"notes": ["By their coarse meshes of k-points, the list's energies can be several meV off.", "The polarisation is averaged over about 0.1 eV, and is negative since it favours the minority spin.", "DFT often gives a metal weak moments that the real one lacks, so this one's may not be real.", "This is the lowest state found from 15 collinear starts. The list's distances and energies, per In or Ga atom, are from rougher runs with fewer k-points, on the structure to which parallel spins first relaxed. With the two compared states relaxed and with the full k-points, the best other state lies 5.9 meV per In or Ga atom higher. The list leaves out further states, from +9.8 up."]}}